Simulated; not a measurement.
{"formula": "Pt6SnGe", "space_group": "P4/mmm", "property": "Bader charges", "method": {"name": "r²SCAN, with Bader's analysis of the density", "program": "our DFT code", "known_error": "In our tests on over 100 crystals, our DFT code's and VASP's mean charges of an element differed by 0.01 e in the median, and by about 0.3 e at most, in perchlorates, where our DFT code's match a calculation with all the electrons."}, "notes": ["Sites are numbered by element in the order of the structure's list, and are given only where an element's atoms differ by 0.05 e or more.", "A Bader charge is not an oxidation state: in a salt it's usually smaller, and in an alloy it also counts how the atoms share the space.", "Our own script averages the atoms' charges, and gives any maximum of the density on a bond between two like atoms of a non-metal or metalloid to those atoms.", "Electrons between the atoms, as in an electride, count as an atom's unless the density has a maximum there.", "The values leave out spin–orbit coupling."], "structure": {"cell": {"a": 3.985, "c": 7.941}, "sites": [["Pt", "1a", 0, 0, 0], ["Pt", "1b", 0, 0, 0.5], ["Pt", "4i", 0, 0.5, 0.2573], ["Sn", "1c", 0.5, 0.5, 0], ["Ge", "1d", 0.5, 0.5, 0.5]], "relaxed_in": "r²SCAN", "starting_structure": "a calculated one from the Alexandria database"}, "values": {"mean_charges_e": {"Pt": -0.34, "Sn": 1.25, "Ge": 0.82}, "charges_of_unlike_sites_e": {"Pt1": -0.43, "Pt2": -0.26, "Pt3": -0.34}, "mean_basin_volumes_Å3": {"Pt": 16.8, "Sn": 13.4, "Ge": 12.0}}, "ground_state": {"method": "r²SCAN", "program": "our DFT code", "energy_above_hull_meV_per_atom": 72, "magnetic_order": "none"}, "notes_on_the_results": {"notes": ["The remaining notes are on the crystal's structure and ground state.", "Spin–orbit coupling takes the ground state's density of states at the Fermi level from 0.32 to 0.40 per eV per atom."]}, "run_times": {"this_property": ["Our DFT code, r²SCAN single point with Bader charges (8 atoms, 810 k-points): 23 s on 4 vCPUs (AMD EPYC)."]}}